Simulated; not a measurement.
{"formula": "Ba2PtSe", "space_group": "R-3m", "property": "lattice thermal conductivity", "of": {"temperature_K": 600}, "method": {"name": "the phonons' Boltzmann equation with three-phonon, four-phonon and isotope scattering, and wave-like tunnelling between branches, on forces from r²SCAN+rVV10", "program": "The DFT code, phono3py 4.13 and FourPhonon 1.3, with our own scripts for the force constants", "known_error": "In our test of r²SCAN near 300 K on 44 crystals that are bonded in three dimensions, it lay typically 13% above single crystals' measured values and 50% above polycrystals', and one in ten was off by a factor of 2."}, "notes": ["The crystal is taken as perfectly ordered, and any mixing of its elements on one kind of site, as in a solid solution, would usually lower the conductivity, and greatly if their masses differ widely.", "The conductivity is a mean over directions, for the perfect lattice as it is at 0 K, whether or not that survives to this temperature.", "The force constants were fitted to the forces in 108 randomly displaced supercells, with Born charges found by perturbation theory with r²SCAN.", "The strongest bonds set the cubic forces' share, which says little of a loosely held atom.", "The carriers' medians are weighted by the heat that each mode carries, and that of the free path needn't be the product of the other two. These medians follow whichever modes still carry the heat, so more scattering can raise them.", "Branches are counted from the lowest at each wavevector.", "The phonons' mesh has 3,249 wavevectors, and a listed mode's share of the heat is that of all its equivalent wavevectors together. The modes nearest Γ also stand for the longer waves that the mesh misses, so their shares, and those of the lowest frequencies, depend on the mesh. The four-phonon rates are sampled at random, so the lifetime and share of a mode that is scattered mostly that way can be far off.", "Tunnelling between branches is in the conductivity, and is left out of the shares of the heat and of the medians.", "Wavevectors q are in the reciprocal axes of the conventional cell.", "The values leave out spin–orbit coupling.", "The remaining notes are on the crystal's structure and ground state.", "The gap in r²SCAN+rVV10 is typically 20 to 30% too narrow, by our tests.", "With spin–orbit coupling a gap in r²SCAN+rVV10 is usually too narrow, so it needn't be nearer the real one than the gap without."], "values": {"conductivity_W_per_m_K": 1.4, "conductivity_by_axis_W_per_m_K": {"a": 1.4, "b": 1.4, "c": 1.4}, "isotopically_pure_conductivity_W_per_m_K": 1.4, "conductivity_in_100_nm_grains_W_per_m_K": 1.2, "conductivity_by_axis_within_one_100_nm_grain_W_per_m_K": {"a": 1.2, "b": 1.2, "c": 1.1}, "frequency_below_which_heat_is_carried_in_100_nm_grains_cm-1": {"50%": 41, "90%": 91}, "percent_of_heat_by_the_lowest_three_branches_in_100_nm_grains": 73, "lattice_thermal_diffusivity_mm2_per_s": 1.1, "isochoric_heat_capacity_MJ_per_m3_K": 1.21, "heat_carriers": {"median_free_path_nm": 10, "median_speed_km_per_s": 1.4, "median_lifetime_ps": 7.1, "percent_of_heat_capacity_that_carries_half_the_heat": 4.5}, "frequency_below_which_heat_is_carried_cm-1": {"50%": 39, "90%": 89}, "percent_of_heat_by_frequency_cm-1": {"0 to 20": 17, "20 to 40": 36, "40 to 60": 26, "60 to 80": 8, "80 to 100": 8, "100 to 120": 3, "over 120": 2}, "percent_of_heat_by_branch": {"1": 31, "2": 28, "3": 17, "4": 5, "5": 3, "6": 1, "7 to 12": 14}, "modes_that_carry_the_most_heat": [{"branch": 3, "at": "q = (1/19, 0, 0)", "equivalent_wavevectors": 6, "frequency_cm-1": 14, "speed_km_per_s": 3.4, "lifetime_ps": 19, "percent_of_heat": 1.6}, {"branch": 2, "at": "q = (1/19, 0, 1/3)", "equivalent_wavevectors": 6, "frequency_cm-1": 10, "speed_km_per_s": 1.8, "lifetime_ps": 58, "percent_of_heat": 1.3}, {"branch": 1, "at": "q = (0, 1/19, 1/3)", "equivalent_wavevectors": 6, "frequency_cm-1": 10, "speed_km_per_s": 1.6, "lifetime_ps": 66, "percent_of_heat": 1.2}, {"branch": 3, "at": "q = (0, 0, 1/3)", "equivalent_wavevectors": 2, "frequency_cm-1": 15, "speed_km_per_s": 3.0, "lifetime_ps": 43, "percent_of_heat": 1.2}, {"branch": 1, "at": "q = (1/19, 0, 1/3)", "equivalent_wavevectors": 6, "frequency_cm-1": 10, "speed_km_per_s": 1.5, "lifetime_ps": 62, "percent_of_heat": 1.0}, {"branch": 3, "at": "q = (0, 1/19, 1/3)", "equivalent_wavevectors": 6, "frequency_cm-1": 21, "speed_km_per_s": 3.0, "lifetime_ps": 16, "percent_of_heat": 1.0}, {"branch": 2, "at": "q = (1/19, 0, 0)", "equivalent_wavevectors": 6, "frequency_cm-1": 9, "speed_km_per_s": 2.3, "lifetime_ps": 26, "percent_of_heat": 1.0}, {"branch": 1, "at": "q = (1/19, 1/19, 0)", "equivalent_wavevectors": 6, "frequency_cm-1": 11, "speed_km_per_s": 1.4, "lifetime_ps": 84, "percent_of_heat": 1.0}], "heat_capacity_weighted_anharmonic_linewidth_percent_of_frequency": 3.2, "that_linewidth_without_four_phonon_scattering_percent": 1.9, "cubic_forces_at_classical_thermal_displacements_percent_of_harmonic": 29, "four_phonon_percent_of_heat_carrying_phonons_scattering": 17, "tunnelling_percent_of_conductivity": 6}, "structure": {"cell": {"a": 4.576, "c": 22.528}, "sites": [["Ba", "6c", 0, 0, 0.2526], ["Pt", "3a", 0, 0, 0], ["Se", "3b", 0, 0, 0.5]], "relaxed_in": "r²SCAN+rVV10", "starting_structure": "a calculated one from the Alexandria database"}, "ground_state": {"method": "r²SCAN+rVV10", "program": "dft", "energy_above_hull_meV_per_atom": 98, "magnetic_order": "none"}, "notes_on_the_results": {"notes": ["The conductivity would be 23% higher without four-phonon scattering, and unchanged in the relaxation-time approximation.", "Our own correction for the longest sound waves, which phono3py's mesh samples poorly, gives 5% of the conductivity.", "The grains' walls are taken to scatter every phonon. The conductivity in grains includes 0.09 W/(m K) of tunnelling, which was calculated again with the walls' scattering added to the modes' widths. The values by axis within one grain include tunnelling.", "Tunnelling isn't calculated again for the mean values without four-phonon scattering and with one isotope of each element, but is held at 0.08 W/(m K).", "By the fitted force constants, the lowest optical mode at Γ is 63 cm⁻¹, moving the atoms mostly perpendicular to c, with 64% of its kinetic energy on Pt and 26% on Ba; and the lowest mode of the waves that double the cell, at q = (0, 1/2, 1), is 37 cm⁻¹, moving the atoms mostly perpendicular to c, with 56% of its kinetic energy on Pt and 35% on Ba. Under 40 cm⁻¹ the fit can be off by tens of cm⁻¹, and can hide a weak instability. A mode can be low because its atoms are heavy, so these shares needn't show which atom is held most loosely.", "A separate calculation of its harmonic spectrum, by frozen waves, found no imaginary mode at its own wavevectors."]}, "run_times": {"this_property": ["Drawing of randomly displaced supercells: 1 s on 4 vCPUs (Intel Xeon).", "r²SCAN+rVV10 single point, 58 runs: from 11 s (16 atoms, 2×2×2 k-mesh) to 39 s (24 atoms, 2×2×2 k-mesh) on 4 vCPUs (Intel Xeon), summing to 22 min.", "r²SCAN+rVV10 single point, 54 runs: from 6 s (32 atoms, 2×2×2 k-mesh) to 46 s (32 atoms, 18 k-points) on 16 vCPUs, summing to 14 min.", "r²SCAN DFPT permittivity and Born charges with their ground state (4 atoms, 108 k-points, 256-point k-mesh for the density and further k-points of its own for the field's response): 1.7 min on 4 vCPUs (Intel Xeon).", "phono3py and FourPhonon, phonon Boltzmann transport with three-phonon scattering and randomly sampled four-phonon processes, after a fit of force constants to given forces (4 atoms, 3,249 three-phonon q-points): 2.8 min on 16 vCPUs (AMD EPYC).", "Together these used 6.1 vCPU-hours."]}}